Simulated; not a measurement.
{"material": "amorphous SiO₂/largely crystalline HfO₂ with an oxide layer of 75% Zr and 25% Y", "family": "dipole layers between amorphous silica and largely crystalline hafnia", "design": {"dopant": "Y", "codopant": "Zr", "share": 75}, "added_cations_1e14_per_cm2": {"Y": 1.81, "Zr": 5.44}, "method": "Learned potentials made this structure. NEP89 quenched the two films, and PET-MAD relaxed them, and then, with every mass set to 25 u, melted the middle of the stack at 5000 K, held it at 3200 K for 4.5 ps, cooled it to 1400 K in 9 ps and then to 100 K, and relaxed it. r²SCAN at 500 eV (PAW, Γ point, dipole correction) then relaxed it for up to 12 steps, towards 0.12 eV/Å. Atoms tagged 0 stayed where the potentials put them, and those tagged 2 moved as one body. The undoped stacks' and crystalline oxides' values were calculated beforehand in the DFT code, with the same PAW files. A threshold shift is the vacuum step of a blank, which is the same stack with a layer of HfO₂, less this stack's.", "check_against_measurements": "This method missed its check: for six elements, differences between mean shifts were 0.32 V off, where 0.25 was allowed and predicting no change gives 0.44. That supports a large change's direction, and not its size. The other quantities are unchecked. Measured with Y alone, in other stacks: −0.14 V for 0.1 nm of its oxide, and −0.22 V for 0.7 nm (Zheng et al., IEEE Transactions on Electron Devices, 2022). No measured shift was compared for Zr.", "limits": "There is no silicon channel, gate metal or fixed charge, and the layer was put at the interface by hand. The potentials have no explicit long-range electrostatics. PET-MAD's energies favour large dipoles more than r²SCAN's do, so it probably exaggerates differences between layers. The slab's free faces can set its gap. The melt's height is fixed by an assumed volume for each oxide, which the added thickness mostly repeats.", "note": "This is one small glass. Its step scatters from glass to glass by 0.6 to 1.2 V, depending on the layer, so only the mean of many is a prediction. A state's shares are as the DFT code divides it among the atoms, and another division would give other shares.", "zero_of_the_shifts": "The blank only adds HfO₂ to HfO₂, which should shift nothing, yet its vacuum step lies 0.26 ± 0.05 V from that of the stack with no layer, for an unknown cause. So the zero of these shifts is unsure by about that much, and those from the blank were mostly more negative than the measured ones. This layer's mean shift is negative from the blank and positive from the stack with no layer, so the calculation doesn't show which way it moves a threshold.", "threshold_shift_of_all_cells_V": {"mean": -0.12, "standard_error": 0.061, "cells": 127, "mean_from_the_stack_with_no_layer": 0.141}, "r2SCAN": {"vacuum_step_hafnia_less_silica_eV": -1.113, "slab_gap_eV": 4.42, "highest_filled_state_shares": {"O": 0.95, "Si": 0.02, "Hf": 0.0, "Zr": 0.01, "Y": 0.02}, "lowest_empty_state_shares": {"O": 0.4, "Si": 0.0, "Hf": 0.56, "Zr": 0.04, "Y": 0.0}, "threshold_shift_V": -0.741, "largest_force_left_eV_per_angstrom": 0.156, "dopants": {"Y": {"effective_coordination_number": 4.87, "oxygen_bond_angstrom": 2.238, "share_of_its_oxygens_on_Si": 0.67, "share_of_its_oxygens_on_Hf": 0.11}, "Zr": {"effective_coordination_number": 4.61, "oxygen_bond_angstrom": 2.033, "share_of_its_oxygens_on_Si": 0.47, "share_of_its_oxygens_on_Hf": 0.5}}, "Si_O_Si_bridges": 40, "oxygens_on_one_Si": 16, "O_O_bonds": 0}, "structure_from_the_learned_potentials": {"cell_angstrom": [10.5, 10.5, 29.0], "elements": "O O O O O O O O O O Si O O Si O Si O Si Si Si O O Si O Si Si O O O O O O O O O Si Si Si Si O O O O Si Si Si Si O O O O O O Si O Si Si Si O Si Si O O O Si O O O O O O O Hf O O Hf O O O Hf Hf O Hf O Hf Hf Hf Hf O Hf O O Hf O O O Hf Hf Hf O O O O O O O O O O O O Hf Hf O Hf Hf O O O Hf O O Hf O O O O O Hf O O O O O O Hf O O Hf O O O O Hf Zr Zr O O O O Zr O O O O Zr O Y O Zr Zr O Y O O O O", "tags": "00000010100110011001011100111000000101111111001101010010101110101011111111121122221111221121212211222221111222121122121111112121212212212211222211111111111111111111111", "positions_angstrom": [[5.554, 1.892, 6.107], [6.562, 4.452, 5.599], [10.26, 9.547, 7.544], [0.335, 1.472, 8.663], [4.855, 10.169, 7.471], [3.696, 0.195, 5.131], [1.12, 5.024, 13.094], [0.95, 10.071, 5.218], [9.9, 10.375, 12.703], [6.982, 8.707, 7.572], [5.445, 3.518, 6.401], [4.91, 4.842, 15.001], [6.818, 1.482, 10.67], [2.313, 3.588, 6.035], [0.058, 5.784, 7.81], [3.556, 7.11, 9.549], [9.523, 1.938, 11.024], [0.138, 5.9, 6.195], [1.889, 1.726, 8.267], [6.221, 5.114, 14.091], [4.656, 7.613, 8.376], [10.49, 7.037, 10.198], [3.11, 8.59, 15.482], [7.948, 3.389, 9.299], [2.177, 0.62, 5.591], [10.296, 10.442, 8.873], [6.65, 5.526, 10.148], [1.487, 1.357, 11.793], [9.554, 3.039, 13.59], [8.821, 9.131, 5.514], [3.919, 3.954, 5.943], [5.776, 3.847, 7.991], [0.394, 7.495, 5.846], [2.238, 0.575, 7.199], [6.264, 9.827, 5.331], [5.783, 0.297, 11.007], [7.304, 8.705, 5.959], [2.964, 1.812, 11.115], [0.75, 5.891, 9.272], [10.291, 7.664, 13.001], [8.681, 0.528, 9.076], [4.14, 5.83, 10.399], [3.291, 8.303, 10.622], [5.518, 5.885, 11.249], [7.601, 5.665, 6.041], [6.919, 4.729, 8.795], [8.222, 1.877, 9.897], [6.8, 1.291, 18.063], [7.612, 5.646, 7.663], [2.206, 6.546, 8.893], [9.173, 5.46, 5.594], [4.182, 0.704, 11.386], [2.057, 3.175, 7.582], [10.387, 9.056, 6.002], [0.299, 10.005, 10.328], [5.102, 0.3, 5.987], [9.158, 8.946, 12.91], [5.566, 8.991, 8.337], [9.101, 5.53, 11.887], [0.059, 0.672, 11.478], [8.808, 3.649, 14.884], [7.103, 7.134, 5.504], [8.547, 8.271, 11.529], [1.957, 2.213, 5.168], [9.611, 7.017, 11.545], [1.336, 4.87, 5.685], [5.738, 9.668, 9.813], [9.478, 5.004, 15.376], [5.541, 4.894, 12.561], [0.662, 4.538, 10.134], [2.844, 1.6, 9.518], [5.991, 9.969, 12.371], [4.893, 2.846, 18.582], [8.35, 7.706, 16.521], [1.428, 6.891, 20.195], [1.385, 7.17, 22.337], [8.261, 6.864, 19.994], [8.389, 4.387, 19.958], [8.385, 5.804, 23.813], [10.135, 4.505, 23.442], [4.888, 1.921, 22.34], [4.888, 5.802, 23.809], [10.178, 5.463, 19.704], [1.405, 1.604, 20.188], [1.263, 2.794, 18.388], [8.635, 8.148, 18.425], [6.633, 9.754, 23.439], [6.638, 4.508, 23.44], [10.132, 4.067, 18.187], [6.703, 0.091, 19.762], [6.634, 8.281, 22.047], [1.466, 4.337, 19.841], [1.384, 1.919, 22.341], [6.704, 6.598, 14.371], [1.384, 8.61, 23.862], [8.383, 0.552, 23.816], [4.848, 8.11, 18.525], [10.205, 0.204, 19.771], [10.133, 9.756, 23.44], [3.136, 3.031, 22.055], [10.136, 3.031, 22.054], [8.382, 8.611, 23.859], [4.889, 3.361, 23.866], [6.669, 8.984, 18.198], [3.073, 6.749, 18.227], [4.874, 6.907, 20.219], [8.323, 1.642, 20.191], [4.882, 0.552, 23.812], [10.135, 8.281, 22.05], [3.135, 8.282, 22.05], [10.245, 9.345, 18.157], [8.385, 7.169, 22.335], [3.133, 5.46, 19.804], [8.228, 9.028, 14.16], [4.884, 7.17, 22.335], [3.136, 4.505, 23.442], [4.859, 4.314, 20.061], [1.386, 5.8, 23.81], [8.446, 2.578, 16.129], [6.562, 5.434, 19.665], [1.421, 9.566, 19.99], [3.171, 9.283, 18.235], [1.419, 8.149, 18.444], [4.931, 9.597, 19.994], [8.386, 3.362, 23.866], [8.451, 9.601, 19.959], [10.132, 5.752, 21.854], [6.638, 3.849, 18.243], [8.385, 1.919, 22.342], [4.971, 1.595, 20.166], [1.385, 3.359, 23.869], [3.128, 0.503, 21.855], [5.785, 6.313, 17.936], [3.135, 5.754, 21.855], [10.131, 0.503, 21.856], [3.144, 0.195, 19.761], [4.885, 8.61, 23.863], [6.632, 0.503, 21.855], [6.663, 1.558, 16.097], [3.152, 1.588, 18.262], [1.382, 0.551, 23.814], [6.637, 5.753, 21.852], [6.638, 3.032, 22.052], [3.134, 9.757, 23.44], [4.34, 8.787, 12.247], [8.488, 2.9, 18.535], [10.129, 1.556, 18.318], [5.606, 7.35, 11.88], [4.934, 2.388, 16.474], [3.416, 4.21, 17.983], [6.902, 8.304, 15.454], [3.221, 3.29, 11.552], [1.726, 7.994, 16.143], [10.292, 6.804, 18.221], [6.326, 10.282, 15.553], [10.392, 4.011, 11.987], [1.441, 2.542, 16.451], [0.516, 6.342, 14.9], [3.262, 2.379, 14.171], [3.05, 1.62, 15.893], [3.947, 5.671, 16.595], [2.424, 5.436, 15.433], [3.217, 4.306, 13.457], [7.217, 3.873, 14.381], [3.113, 10.181, 15.558], [4.466, 7.862, 16.206], [3.327, 8.224, 13.877]]}, "structure_after_r2SCAN": {"cell_angstrom": [10.5, 10.5, 29.0], "elements": "O O O O O O O O O O Si O O Si O Si O Si Si Si O O Si O Si Si O O O O O O O O O Si Si Si Si O O O O Si Si Si Si O O O O O O Si O Si Si Si O Si Si O O O Si O O O O O O O Hf O O Hf O O O Hf Hf O Hf O Hf Hf Hf Hf O Hf O O Hf O O O Hf Hf Hf O O O O O O O O O O O O Hf Hf O Hf Hf O O O Hf O O Hf O O O O O Hf O O O O O O Hf O O Hf O O O O Hf Zr Zr O O O O Zr O O O O Zr O Y O Zr Zr O Y O O O O", "tags": "00000010100110011001011100111000000101111111001101010010101110101011111111121122221111221121212211222221111222121122121111112121212212212211222211111111111111111111111", "positions_angstrom": [[5.554, 1.892, 6.107], [6.562, 4.452, 5.599], [10.26, 9.547, 7.544], [0.335, 1.472, 8.663], [4.855, 10.169, 7.471], [3.696, 0.195, 5.131], [1.633, 5.076, 13.143], [0.95, 10.071, 5.218], [9.989, 10.26, 12.713], [6.982, 8.707, 7.572], [5.445, 3.518, 6.401], [5.484, 4.56, 14.955], [6.833, 1.466, 10.674], [2.313, 3.588, 6.035], [0.058, 5.784, 7.81], [3.637, 7.032, 9.569], [9.516, 1.849, 11.035], [0.138, 5.9, 6.195], [1.889, 1.726, 8.267], [6.713, 4.934, 13.963], [4.656, 7.613, 8.376], [10.703, 6.936, 10.225], [3.587, 8.308, 15.476], [7.928, 3.364, 9.285], [2.177, 0.62, 5.591], [10.296, 10.442, 8.873], [6.806, 5.584, 10.126], [1.493, 1.252, 11.756], [10.209, 2.852, 13.517], [8.821, 9.131, 5.514], [3.919, 3.954, 5.943], [5.776, 3.847, 7.991], [0.394, 7.495, 5.846], [2.238, 0.575, 7.199], [6.264, 9.827, 5.331], [5.789, 0.295, 11.008], [7.304, 8.705, 5.959], [2.939, 1.766, 11.108], [0.866, 5.812, 9.222], [10.671, 7.58, 13.023], [8.682, 0.525, 9.052], [4.299, 5.769, 10.42], [3.365, 8.185, 10.683], [5.692, 5.867, 11.248], [7.601, 5.665, 6.041], [6.919, 4.729, 8.795], [8.24, 1.867, 9.907], [7.415, 0.989, 17.983], [7.612, 5.646, 7.663], [2.339, 6.428, 8.848], [9.173, 5.46, 5.594], [4.231, 0.794, 11.366], [2.057, 3.175, 7.582], [10.387, 9.056, 6.002], [0.289, 9.959, 10.308], [5.102, 0.3, 5.987], [9.44, 8.756, 12.979], [5.566, 8.991, 8.337], [9.636, 5.298, 12.007], [0.032, 0.608, 11.478], [9.329, 3.457, 14.728], [7.103, 7.134, 5.504], [8.77, 7.986, 11.685], [1.957, 2.213, 5.168], [9.939, 6.819, 11.64], [1.336, 4.87, 5.685], [5.732, 9.652, 9.823], [9.989, 4.769, 15.34], [5.843, 4.802, 12.498], [0.861, 4.419, 10.007], [2.862, 1.627, 9.509], [5.991, 9.967, 12.376], [5.49, 2.545, 18.504], [8.93, 7.363, 16.459], [2.025, 6.555, 20.127], [1.991, 6.829, 22.254], [8.849, 6.535, 19.908], [8.984, 4.058, 19.875], [8.991, 5.464, 23.73], [10.741, 4.164, 23.359], [5.493, 1.58, 22.257], [5.493, 5.461, 23.726], [10.774, 5.136, 19.622], [1.998, 1.289, 20.09], [1.845, 2.485, 18.294], [9.233, 7.824, 18.342], [7.239, 9.413, 23.356], [7.244, 4.168, 23.357], [10.718, 3.76, 18.095], [7.298, -0.219, 19.683], [7.24, 7.94, 21.964], [2.064, 4.013, 19.744], [1.99, 1.578, 22.258], [7.133, 6.432, 14.282], [1.99, 8.269, 23.779], [8.989, 0.211, 23.733], [5.417, 7.822, 18.486], [10.779, -0.098, 19.679], [10.739, 9.415, 23.357], [3.742, 2.69, 21.972], [10.741, 2.69, 21.971], [8.988, 8.27, 23.776], [5.494, 3.021, 23.783], [7.245, 8.668, 18.079], [3.677, 6.465, 18.187], [5.49, 6.582, 20.139], [8.93, 1.322, 20.098], [5.488, 0.211, 23.729], [10.741, 7.94, 21.967], [3.741, 7.942, 21.967], [10.822, 9.04, 18.096], [8.99, 6.828, 22.252], [3.724, 5.14, 19.731], [8.598, 8.846, 14.289], [5.49, 6.829, 22.252], [3.742, 4.164, 23.359], [5.459, 3.994, 19.988], [1.992, 5.46, 23.727], [8.907, 2.346, 15.92], [7.157, 5.12, 19.577], [2.009, 9.268, 19.928], [3.76, 9.009, 18.166], [2.003, 7.854, 18.404], [5.528, 9.287, 19.934], [8.992, 3.021, 23.783], [9.029, 9.28, 19.878], [10.738, 5.412, 21.771], [7.225, 3.558, 18.161], [8.991, 1.578, 22.259], [5.577, 1.278, 20.074], [1.99, 3.018, 23.786], [3.733, 0.163, 21.772], [6.378, 6.041, 17.828], [3.741, 5.413, 21.772], [10.737, 0.162, 21.774], [3.731, -0.094, 19.675], [5.49, 8.269, 23.78], [7.238, 0.163, 21.772], [7.214, 1.189, 16.026], [3.751, 1.298, 18.168], [1.988, 0.21, 23.731], [7.243, 5.413, 21.769], [7.244, 2.691, 21.97], [3.739, 9.416, 23.357], [4.448, 8.659, 12.292], [9.074, 2.6, 18.436], [10.714, 1.247, 18.201], [5.776, 7.31, 11.906], [5.536, 2.097, 16.383], [4.033, 3.923, 17.914], [7.338, 7.988, 15.564], [2.913, 3.267, 11.646], [2.228, 7.775, 16.218], [10.891, 6.496, 18.158], [6.676, 9.941, 15.583], [11.116, 3.872, 11.986], [2.076, 2.298, 16.356], [0.973, 6.193, 14.945], [3.839, 2.187, 14.072], [3.656, 1.351, 15.769], [4.553, 5.393, 16.556], [2.96, 5.236, 15.469], [3.64, 4.192, 13.533], [7.814, 3.776, 14.072], [3.633, 9.903, 15.4], [4.97, 7.588, 16.147], [3.601, 7.825, 13.897]]}, "run_times": ["melt and quench of 2 cells with the learned potential PET-MAD, 64 runs (167 atoms): 2,131 to 6,857 s each on 4 vCPUs (AMD EPYC, Intel Xeon).", "r²SCAN relaxation, 127 runs (167 atoms): 118 to 1,053 s each on 16 vCPUs (AMD EPYC, Intel Xeon).", "HSE06 single point, 4 runs (167 atoms): 379 to 1,100 s each on 16 vCPUs (AMD EPYC)."]}